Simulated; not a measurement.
{"formula": "MgF2", "space_group": "P4_2/mnm", "property": "a dopant's or impurity's charge states, levels and formation energy", "of": {"defect": "interstitial Cr"}, "series": ["Guests between the atoms in MgF2 (P4_2/mnm)", "Cr between the atoms in different crystals"], "results": {"r²SCAN": {"method": {"name": "r²SCAN supercell at one k-point, searched from several starting structures in PBEsol, corrected for its size, and set against HSE06's band edges", "program": "VASP 6.6.1 for the supercells and the alignment of the band edges, and our DFT code for the host's permittivities, gap in HSE06 and competing phases, with our own scripts for the search, the relaxations and the size correction", "known_error": "As it's run here, against 10 measured levels of interstitials (all in Si or Ge), this method was 0.08 eV off on average, or 7% of the gap (18% at worst), where guessing mid-gap is 27% off. Any that it didn't find in the gap (2) count as at its edge. That passed our mark. The tests of the method as it's run here weren't blind: the calculation, and our rules for which values count, were refined after results on those cases had been seen, though nothing was fitted to them. Formation energies were checked only for 8 interstitial 3d metals in Si, and were 0.43 eV (16%) from measured ones on average, and mostly too low.", "formation_energies": "They are VASP's, and aren't shifted to our DFT code's, since no repeat in that code gave one. Only one of the host's elements is set by our DFT code's formation energy of the host. VASP's PAW files here are lighter, and on 247 binary compounds such files' formation energies differed from our DFT code's by 2% on average, but by up to 0.6 eV an ion in oxides."}, "values": {"stable_charges": null, "transition_levels": null, "formation_energy_with_fermi_level_at_valence_band_top_eV": null, "formation_energy_with_fermi_level_in_mid_gap_eV": null}}, "HSE06": {"method": {"name": "HSE06 supercell at one k-point, with the atoms relaxed from where r²SCAN left them after a search in PBEsol, and also from where the other hybrid did, and corrected for its size", "program": "Our DFT code, after the semilocal runs in VASP 6.6.1, with our own scripts for the search, the relaxations and the size correction", "known_error": "As it's run here, against 9 measured levels of interstitials (all in Si or Ge), this method was 0.13 eV off on average, or 12% of the gap (28% at worst), where guessing mid-gap is 26% off. Any that it didn't find in the gap (2) count as at its edge. That missed our pass mark, since it lacked over a fifth of the levels. It gave no value for 1 more. The tests of the method as it's run here weren't blind: the calculation, and our rules for which values count, were refined after results on those cases had been seen, though nothing was fitted to them."}, "values": {"stable_charges": null, "transition_levels": null}}, "DD-RSH-CAM": {"method": {"name": "DD-RSH-CAM supercell at one k-point, with the atoms relaxed from where r²SCAN left them after a search in PBEsol, and also from where the other hybrid did, and corrected for its size", "program": "Our DFT code, after the semilocal runs in VASP 6.6.1, with our own scripts for the search, the relaxations and the size correction", "known_error": "As it's run here, against 9 measured levels of interstitials (all in Si or Ge), this method was 0.23 eV off on average, or 20% of the gap (54% at worst), and mostly too high, where guessing mid-gap is 26% off. Any that it didn't find in the gap (2) count as at its edge. That missed our pass mark, since it lacked over a fifth of the levels. It gave no value for 1 more. The tests of the method as it's run here weren't blind: the calculation, and our rules for which values count, were refined after results on those cases had been seen, though nothing was fitted to them."}, "values": {"stable_charges": null, "transition_levels": null}}}, "explaining_quantities": {"about": "These are for the first supercell, and the charges that came out stable, except those whose energy is only an estimate. Each functional relaxes from the last one's structure, and stops once it's predicted to gain under 8 meV more (16 in r²SCAN, after its first step), so distances may be a few hundredths of an Å off its own minimum, or still the last one's. One k-point can split bonds that should be equal, by as much as 6% for a soft centre in a narrow gap, and so a splitting of that size doesn't show a real distortion. A guest's move off its site may be false too. Orbitals are Kohn–Sham ones at the supercell's one k-point, which misses the band edges, and count from that functional's own valence-band top with no correction for the cell's charge, so they aren't transition levels. The nearest atoms needn't all be bonded.", "host_band_edges_on_r²SCAN's_structure_with_the_mean_potentials_aligned": {"r²SCAN": {"valence_band_top_eV": 0.0, "conduction_band_bottom_eV": 8.05}, "HSE06": {"valence_band_top_eV": -1.13, "conduction_band_bottom_eV": 8.34}}, "r²SCAN": {"moments_and_shares": "within VASP's atomic spheres", "by_charge": {"+3": {"is_settled": false, "nearest_atoms_Å": {"F": [1.88, 1.89, 1.94, 1.94, 1.94, 1.94]}, "largest_move_of_a_host_atom_Å": 1.9, "the_cell's_moment_μB": 3, "moment_on_the_guest_μB": 2.66, "highest_filled_orbital": {"eV": 1.38, "percent_on_the_guest": 82}, "lowest_empty_orbital": {"eV": 5.02, "percent_on_the_guest": 82}}, "+2": {"is_settled": false, "no_atom_moved_in_this_functional": true, "nearest_atoms_Å": {"F": [1.9, 1.9, 2.1, 2.1, 2.15, 2.15]}, "largest_move_of_a_host_atom_Å": 0.43, "the_cell's_moment_μB": 4, "moment_on_the_guest_μB": 3.42, "highest_filled_orbital": {"eV": 4.29, "percent_on_the_guest": 87}, "lowest_empty_orbital": {"eV": 5.82, "percent_on_the_guest": 85}}, "+1": {"is_settled": false, "no_atom_moved_in_this_functional": true, "nearest_atoms_Å": {"F": [1.96, 1.96, 2.35, 2.35, 2.36, 2.36]}, "largest_move_of_a_host_atom_Å": 0.34, "the_cell's_moment_μB": 5, "moment_on_the_guest_μB": 3.9, "highest_filled_orbital": {"eV": 5.97, "percent_on_the_guest": 81}, "lowest_empty_orbital": {"eV": 8.12, "percent_on_the_guest": 39}}, "0": {"is_settled": false, "nearest_atoms_Å": {"F": [1.91, 2.03, 2.23, 2.25]}, "largest_move_of_a_host_atom_Å": 1.07, "the_cell's_moment_μB": 4, "moment_on_the_guest_μB": 3.44, "highest_filled_orbital": {"eV": 6.37, "percent_on_the_guest": 39}, "lowest_empty_orbital": {"eV": 8.16, "percent_on_the_guest": 62}}, "-1": {"is_settled": false, "nearest_atoms_Å": {"F": [2.13, 2.15, 2.47, 2.48], "Mg": [2.6]}, "largest_move_of_a_host_atom_Å": 1.27, "the_cell's_moment_μB": 5, "moment_on_the_guest_μB": 3.8, "highest_filled_orbital": {"eV": 6.3, "percent_on_the_guest": 22}, "lowest_empty_orbital": {"eV": 8.8, "percent_on_the_guest": 13}}}}, "HSE06": {"moments_and_shares": "Hirshfeld's and Voronoi's, in our DFT code", "by_charge": {"+3": {"is_settled": false, "nearest_atoms_Å": {"F": [1.87, 1.87, 1.92, 1.92, 1.93, 1.93]}, "largest_move_of_a_host_atom_Å": 1.9, "the_cell's_moment_μB": 3, "moment_on_the_guest_μB": 2.75, "highest_filled_orbital": {"eV": 1.08, "percent_on_the_guest": 73}, "lowest_empty_orbital": {"eV": 7.22, "percent_on_the_guest": 76}}, "+2": {"is_settled": false, "nearest_atoms_Å": {"F": [1.9, 1.9, 2.09, 2.09, 2.16, 2.16]}, "largest_move_of_a_host_atom_Å": 0.43, "the_cell's_moment_μB": 4, "moment_on_the_guest_μB": 3.59, "highest_filled_orbital": {"eV": 3.97, "percent_on_the_guest": 80}, "lowest_empty_orbital": {"eV": 8.19}}, "+1": {"is_settled": false, "nearest_atoms_Å": {"F": [1.96, 1.96, 2.35, 2.35, 2.36, 2.36]}, "largest_move_of_a_host_atom_Å": 0.33, "the_cell's_moment_μB": 5, "moment_on_the_guest_μB": 4.3, "highest_filled_orbital": {"eV": 6.4, "percent_on_the_guest": 72}, "lowest_empty_orbital": {"eV": 9.6, "percent_on_the_guest": 9}}, "0": {"is_settled": false, "nearest_atoms_Å": {"F": [1.9, 2.0, 2.23, 2.24]}, "largest_move_of_a_host_atom_Å": 1.1, "the_cell's_moment_μB": 4, "moment_on_the_guest_μB": 3.78, "highest_filled_orbital": {"eV": 7.22, "percent_on_the_guest": 32}, "lowest_empty_orbital": {"eV": 9.9, "percent_on_the_guest": 27}}, "-1": {"is_settled": false, "nearest_atoms_Å": {"F": [2.11, 2.13, 2.45, 2.47], "Mg": [2.62]}, "largest_move_of_a_host_atom_Å": 1.31, "the_cell's_moment_μB": 5, "highest_filled_orbital": {"eV": 7.16, "percent_on_the_guest": 26}, "lowest_empty_orbital": {"eV": 10.24, "percent_on_the_guest": 5}}}}, "DD-RSH-CAM": {"moments_and_shares": "Hirshfeld's and Voronoi's, in our DFT code", "by_charge": {"+6": {"is_settled": false, "nearest_atoms_Å": {"F": [1.78, 1.78, 1.79, 1.79, 1.82, 1.82]}, "largest_move_of_a_host_atom_Å": 1.94, "the_cell's_moment_μB": 4, "moment_on_the_guest_μB": 1.86, "highest_filled_orbital": {"eV": 0.15, "percent_on_the_guest": 0}, "lowest_empty_orbital": {"eV": 8.04, "percent_on_the_guest": 0}}, "+3": {"is_settled": false, "nearest_atoms_Å": {"F": [1.84, 1.85, 1.91, 1.91, 1.92, 1.92]}, "largest_move_of_a_host_atom_Å": 1.93, "the_cell's_moment_μB": 3, "moment_on_the_guest_μB": 2.79, "highest_filled_orbital": {"eV": 0.0, "percent_on_the_guest": 33}, "lowest_empty_orbital": {"eV": 13.55, "percent_on_the_guest": 76}}, "+2": {"is_settled": false, "nearest_atoms_Å": {"F": [1.89, 1.89, 2.08, 2.08, 2.14, 2.14]}, "largest_move_of_a_host_atom_Å": 0.43, "the_cell's_moment_μB": 4, "moment_on_the_guest_μB": 3.64, "highest_filled_orbital": {"eV": 3.71, "percent_on_the_guest": 77}, "lowest_empty_orbital": {"eV": 14.18, "percent_on_the_guest": 14}}, "+1": {"is_settled": false, "nearest_atoms_Å": {"F": [2.01, 2.01, 2.31, 2.31, 2.31, 2.31]}, "largest_move_of_a_host_atom_Å": 0.34, "the_cell's_moment_μB": 5, "moment_on_the_guest_μB": 4.43, "highest_filled_orbital": {"eV": 7.24, "percent_on_the_guest": 81}, "lowest_empty_orbital": {"eV": 14.35, "percent_on_the_guest": 10}}, "0": {"is_settled": false, "nearest_atoms_Å": {"F": [1.87, 1.99, 2.15, 2.21]}, "largest_move_of_a_host_atom_Å": 1.31, "the_cell's_moment_μB": 4, "moment_on_the_guest_μB": 3.79, "highest_filled_orbital": {"eV": 9.18, "percent_on_the_guest": 28}, "lowest_empty_orbital": {"eV": 14.93, "percent_on_the_guest": 4}}, "-1": {"is_settled": false, "nearest_atoms_Å": {"F": [2.11, 2.13, 2.35, 2.62]}, "largest_move_of_a_host_atom_Å": 1.45, "the_cell's_moment_μB": 5, "moment_on_the_guest_μB": 4.48, "highest_filled_orbital": {"eV": 9.23, "percent_on_the_guest": 24}, "lowest_empty_orbital": {"eV": 14.99, "percent_on_the_guest": 4}}, "-2": {"is_settled": false, "nearest_atoms_Å": {"F": [2.18, 2.23, 2.32], "Mg": [2.59]}, "largest_move_of_a_host_atom_Å": 1.63, "the_cell's_moment_μB": 4, "moment_on_the_guest_μB": 4.23, "highest_filled_orbital": {"eV": 10.8, "percent_on_the_guest": 19}, "lowest_empty_orbital": {"eV": 14.83, "percent_on_the_guest": 11}}}}}, "structure": {"host": {"relaxed_in": "r²SCAN", "relaxed_by": "our DFT code", "cell": {"a": 4.619, "c": 3.045}, "sites": [["Mg", "2a", 0, 0, 0], ["F", "4f", 0.303, 0.303, 0]], "starting_structure": "a measured one from the Crystallography Open Database"}, "defect_in_r²SCAN": {"supercell_vectors_Å": [[9.239, 0.0, -3.045], [0.0, 4.619, -9.134], [4.619, 9.239, 0.0]], "the_16_nearest_atoms_from_the_guest_by_charge_Å": {"+3, not settled": [["F", 0.97, -1.61, -0.01], ["F", -0.97, 1.61, 0.01], ["F", -1.09, -0.78, -1.4], ["F", 1.09, 0.78, 1.4], ["F", -1.1, -0.79, 1.4], ["F", 1.1, 0.79, -1.39], ["Mg", -0.04, -2.53, -1.57], ["Mg", 0.04, 2.53, 1.57], ["Mg", 0.03, -2.53, 1.58], ["Mg", -0.03, 2.54, -1.58], ["F", -0.98, -3.19, 0.02], ["F", 0.98, 3.19, -0.02], ["F", 0.96, -1.49, 3.0], ["F", -0.96, 1.5, -3.0], ["F", -0.98, 1.56, 2.99], ["F", 0.98, -1.56, -2.99]], "+2, not settled": [["F", -1.08, 1.56, 0.0], ["F", 1.08, -1.56, 0.0], ["F", -1.35, -0.84, -1.36], ["F", 1.35, 0.84, 1.37], ["F", -1.39, -0.87, 1.4], ["F", 1.39, 0.87, -1.4], ["Mg", -2.74, 0.03, 0.02], ["Mg", 2.74, -0.04, -0.02], ["Mg", 0.02, 2.5, -1.59], ["Mg", 0.03, 2.49, 1.6], ["Mg", -0.03, -2.49, -1.6], ["Mg", -0.02, -2.5, 1.59], ["F", -0.93, -3.19, 0.0], ["F", 0.93, 3.18, 0.0], ["F", -0.87, 1.4, -2.97], ["F", 0.87, -1.4, 2.97]], "+1, not settled": [["F", 1.11, -1.62, 0.0], ["F", -1.11, 1.62, 0.0], ["F", -1.51, -1.0, -1.5], ["F", 1.51, 1.0, 1.5], ["F", -1.52, -1.0, 1.51], ["F", 1.52, 1.0, -1.5], ["Mg", -2.65, -0.01, 0.0], ["Mg", 2.65, 0.02, 0.0], ["Mg", -0.03, -2.44, -1.58], ["Mg", -0.03, -2.44, 1.58], ["Mg", 0.03, 2.45, 1.58], ["Mg", 0.03, 2.45, -1.58], ["F", -0.91, -3.23, 0.0], ["F", 0.91, 3.23, 0.0], ["F", 0.88, -1.39, -2.99], ["F", -0.88, 1.39, 2.99]], "0, not settled": [["F", -1.16, 1.49, 0.29], ["F", 1.38, -1.49, 0.03], ["F", -0.86, -1.22, -1.66], ["F", -0.86, -1.14, 1.74], ["Mg", -2.72, 0.32, 0.08], ["Mg", 0.74, 2.18, -1.5], ["Mg", 0.6, 2.24, 1.56], ["Mg", 2.83, 0.12, 0.03], ["F", 2.14, 0.98, 1.76], ["Mg", 0.57, -2.54, -1.54], ["Mg", 0.55, -2.5, 1.64], ["F", 2.49, 1.18, -1.74], ["F", -0.26, 1.26, -3.04], ["F", -2.73, 0.87, -1.73], ["F", -0.3, -3.35, 0.06], ["F", -0.34, 1.3, 3.09]], "-1, not settled": [["F", -1.09, -1.32, -1.27], ["F", -1.26, 1.43, 0.99], ["F", -0.95, -1.05, 2.02], ["F", 1.56, -1.83, 0.58], ["Mg", 0.8, 2.19, -1.15], ["Mg", 2.65, -0.04, 0.52], ["Mg", 0.53, -2.51, -1.09], ["Mg", -2.74, 0.27, 0.53], ["Mg", 0.41, 2.15, 1.94], ["F", 1.89, 0.85, 2.22], ["F", -0.41, 1.27, -2.73], ["F", -2.71, 0.88, -1.29], ["Mg", -1.8, -0.15, -2.66], ["Mg", 0.44, -2.48, 2.02], ["F", -0.45, -3.32, 0.47], ["F", 1.44, -1.59, -2.65]]}}}, "notes": {"on all the methods": ["Charges from +6 to −2 were calculated, in a supercell of 78 atoms whose images lie 9.7 Å apart. There, at one mean-value k-point, away from Γ, VASP relaxed 57 defect structures with PBEsol, and then, with r²SCAN, the best at each charge that the defect held. A relaxation stops, often at its first step in the second functional, once it is predicted to gain under 4 meV more in the first or 8 meV in the second (16 after its first step), and that gain is counted. One that runs out of steps may have up to 50 meV left. The size correction (after Kumagai and Oba) uses a static permittivity of 4.6 to 5.4 by axis.", "Only its likeliest places were calculated, so a lower one may have been missed.", "A guest that takes a host atom's site, and leaves that atom between the others, can count as this defect too, but the search often misses such forms. The values aren't compared with those of the two as separate defects, which may cost less.", "Only the nearest neighbours are listed, so longer bonds may be left out.", "Every value leaves out spin–orbit coupling, which in r²SCAN hardly changes the host's gap.", "The host was relaxed with its symmetry kept. On a coarser k-mesh that both codes took, VASP's gap with the supercell's PAW files differs from our DFT code's in HSE06 by −0.035 eV (−0.4%), and in DD-RSH-CAM by −0.087 eV (−0.6%). The conduction-band bottom is set by our DFT code's gap, so depths below it from VASP's cells would change by as much against VASP's own.", "DD-RSH-CAM's share of exact exchange comes from the electronic permittivity in r²SCAN, and wasn't made self-consistent. Fitted to the screening in the random-phase approximation on r²SCAN's bands, its inverse range is 1.53 Å⁻¹.", "The search can miss a lower structure. In the quickest 59 settled defects of a random sample, twelve further random starting structures at each charge that they held lowered the least energy at some Fermi level by over 0.1 eV in 8, in r²SCAN's first supercell, and by up to 1.3 eV (26% of that gap). This record's search had no such random structures.", "To scale any error here, 0.1 eV is 1.1% of this crystal's gap in HSE06. The tests and other runs of ours that the methods' notes cite mostly used earlier builds of the programs."], "on r²SCAN": ["The band edges are HSE06's, by our DFT code, 9.5 eV apart, with the top placed by VASP. Aligned by the mean electrostatic potential, HSE06's valence-band top lies 1.13 eV below r²SCAN's, and its conduction-band bottom 0.29 eV above r²SCAN's, whose gap is 8.05 eV with the supercell's settings. Unless it is said below, a deep level stays put while those edges move, so its depth changes by that edge's shift.", "The defect's levels aren't settled, since at a charge of +6 and +4 a run didn't finish or didn't settle.", "The study goes on without counting those runs of the defect, so none of the numbers below is settled.", "At a charge of +3, with three unpaired electrons and 97% of the atoms' spin on one Cr, it has 6 F at 1.88 to 1.94 Å, and 2 Mg atoms have moved 1.9 Å away from it. At a charge of +2, with four unpaired electrons and 96% of the atoms' spin on one Cr, it has 6 F at 1.90 to 2.15 Å. At a charge of +1, with five unpaired electrons and 95% of the atoms' spin on one Cr, it has 6 F at 1.96 to 2.36 Å. At a charge of 0, with four unpaired electrons and 96% of the atoms' spin on one Cr, it has 4 F at 1.91 to 2.25 Å, and one Mg atom has moved 1.1 Å away from it. At a charge of −1, with five unpaired electrons and 95% of the atoms' spin on one Cr, it has 4 F at 2.13 to 2.48 Å, and 2 F atoms have moved 1.0 to 1.3 Å away from it.", "Formation energy, not settled: 2.72 eV with the Fermi level in mid-gap (−11.11 eV at the valence-band top and 6.81 eV at the conduction-band bottom), under the conditions of growth that favour the defect most, with a chemical potential, counted from the element at 0 K, of 0.00 eV for Cr, in equilibrium with elemental Cr. Where the energy is below zero, the defect would form until it had moved the Fermi level.", "At a charge of +3 the defect can capture an electron from the conduction-band bottom, which frees 5.10 eV. Its luminescence isn't settled, since its levels aren't, so these numbers are only for information. The atoms then move, by 11.8 amu^½ Å in mass-weighted distance, and give 2.39 eV to phonons, so the emission peaks at 2.71 eV. Of that relaxation, 0.15 eV is the correction for the cell's size, mostly for the ions' polarisation beyond it. The motion and its forces are only those within the cell. By the forces that set off that motion, the phonons' mean energy is 47 meV, and so the Huang–Rhys factor is 51. That makes the band 0.79 eV wide at half its height in the cold, and 0.93 eV at 300 K. The two states' parabolas cross 0.77 eV up, which is the classical barrier to capture without light. Any error in HSE06's gap passes into these energies.", "At a charge of +6, +4, +2 and 0 at least one starting structure didn't settle, or moved atoms too far out for this cell, and is left out. Where Cr has a partly filled d or f shell, its levels are less sure, since r²SCAN misplaces such a shell.", "The chemical potentials rest on energies at 0 K in r²SCAN, by our DFT code, of the elements, the host and any competing phases, each relaxed within its symmetry and searched for lower magnetic states in small cells. Those phases were picked from lists of known and predicted crystals by earlier calculations and learned potentials' estimates, so one may have been missed. Unmeasured cells that seem to be only the host with a little of the guest weren't counted."], "on HSE06": ["The defect's levels aren't settled, since at a charge of +6 and +4 a run didn't finish or didn't settle. The study goes on without counting those runs of the defect, so none of the numbers below is settled.", "Our DFT code then relaxed the perfect cell and 15 of the defect's structures in HSE06, on the same lattice. The perfect cell's atoms hardly moved. The valence-band top and the gap of 9.47 eV are HSE06's by our DFT code for the crystal's own cell, whose atoms were relaxed likewise, but on a k-mesh and with its symmetry kept. That hardly changed the gap.", "At each structure's end our DFT code searched for a lower electronic state, with the net spin free. The atoms were held in that search, so it can miss a state that is lower only once they have moved. For the states that count it found none more than 0.03 eV lower.", "At a charge of +6 the defect was also relaxed from the structure and spin that it has in DD-RSH-CAM, which didn't finish soundly. At a charge of −2 the defect was also relaxed from the structure and spin that it has in DD-RSH-CAM, which gave no clearly lower state that it holds tightly. At a charge of 0 the defect was also relaxed from the structure and spin that it has in DD-RSH-CAM, which gave no clearly lower state that it holds tightly. At a charge of −1 the defect was also relaxed from the structure and spin that it has in DD-RSH-CAM, which gave no clearly lower state that it holds tightly.", "At a charge of +3, with three unpaired electrons and 92% of the atoms' spin on one Cr, it has 6 F at 1.87 to 1.93 Å, and 2 Mg atoms have moved 1.9 Å away from it. At a charge of +2, with four unpaired electrons and 90% of the atoms' spin on one Cr, it has 6 F at 1.90 to 2.16 Å. At a charge of +1, with five unpaired electrons and 86% of the atoms' spin on one Cr, it has 6 F at 1.96 to 2.36 Å. At a charge of 0, with four unpaired electrons and 91% of the atoms' spin on one Cr, it has 4 F at 1.90 to 2.24 Å, and one Mg atom has moved 1.1 Å away from it. At a charge of −1, with five unpaired electrons and 87% of the atoms' spin on one Cr, it has 4 F at 2.11 to 2.47 Å, and one F atom has moved 1.3 Å away from it.", "In HSE06 some of the charge is in a band at a charge of +5, so that state is left out.", "The defect's own relaxation in HSE06 gained 0.99 eV at +6, 0.02 eV at +4, 0.02 eV at +3, 0.01 eV at +2, 0.00 eV at +1, 0.03 eV at 0, 0.02 eV at −1 and 0.02 eV at −2.", "At a charge of +3 the defect can capture an electron from the conduction-band bottom, which frees 5.31 eV. Its luminescence isn't settled, since its levels aren't, so these numbers are only for information. The atoms then move, by 11.8 amu^½ Å in mass-weighted distance, and give 2.64 eV to phonons, so the emission peaks at 2.67 eV. Of that relaxation, 0.15 eV is the correction for the cell's size, mostly for the ions' polarisation beyond it. The motion and its forces are only those within the cell. By the forces that set off that motion, the phonons' mean energy is 56 meV, and so the Huang–Rhys factor is 47. That makes the band 0.90 eV wide at half its height in the cold, and 1.01 eV at 300 K. The two states' parabolas cross 0.68 eV up, which is the classical barrier to capture without light. Any error in HSE06's gap passes into these energies.", "At a charge of +6, +4, +2 and 0 at least one starting structure didn't settle, or moved atoms too far out for this cell, and is left out. Where Cr has a partly filled d or f shell, its levels are less sure, since its starting structures and spins come from semilocal functionals, and a hybrid too can misplace such a shell."], "on DD-RSH-CAM": ["The defect's levels aren't settled, since at a charge of +6 and +4 a run didn't finish or didn't settle. The study goes on without counting those runs of the defect, so none of the numbers below is settled.", "Our DFT code then relaxed the perfect cell and 13 of the defect's structures in DD-RSH-CAM, on the same lattice. The perfect cell's atoms moved by up to 0.01 Å, which gained 0.03 eV, and the defect's structures were given the same moves beforehand. The valence-band top and the gap of 14.21 eV are DD-RSH-CAM's by our DFT code for the crystal's own cell, whose atoms were relaxed likewise, but on a k-mesh and with its symmetry kept. That widened the gap by 0.01 eV. DD-RSH-CAM's share of exact exchange falls from 100% at short range to 51% at long range, which is the inverse of the crystal's electronic permittivity, and is half way between at 0.3 Å.", "At each structure's end our DFT code searched for a lower electronic state, with the net spin free. The atoms were held in that search, so it can miss a state that is lower only once they have moved. For the states that count it found none more than 0.03 eV lower.", "At a charge of 0 the defect was also relaxed from the structure and spin that it has in HSE06, which gave no clearly lower state that it holds tightly. At a charge of −1 the defect was also relaxed from the structure and spin that it has in HSE06, which gave no clearly lower state that it holds tightly.", "That puts (+3/+2) 5.10 eV, (+2/+1) 3.44 eV, (+1/0) 1.28 eV and (0/−1) 0.65 eV below HSE06's conduction-band bottom.", "At a charge of +3, with three unpaired electrons and 93% of the atoms' spin on one Cr, it has 6 F at 1.84 to 1.92 Å, and 2 Mg atoms have moved 1.9 Å away from it. At a charge of +6, with four unpaired electrons and 94% of the atoms' spin on one Cr and two F, it has 6 F at 1.78 to 1.82 Å, and 2 Mg atoms have moved 1.9 Å away from it. At a charge of +2, with four unpaired electrons and 91% of the atoms' spin on one Cr, it has 6 F at 1.89 to 2.14 Å. At a charge of +1, with five unpaired electrons and 89% of the atoms' spin on one Cr, it has 6 F at 2.01 to 2.31 Å. At a charge of 0, with four unpaired electrons and 93% of the atoms' spin on one Cr, it has 4 F at 1.87 to 2.21 Å, and one Mg atom has moved 1.3 Å away from it.", "The defect's own relaxation in DD-RSH-CAM gained 3.62 eV at +6, 2.15 eV at +5, 0.35 eV at +4, 0.23 eV at +3, 0.07 eV at +2, 0.06 eV at +1, 0.29 eV at 0, 0.17 eV at −1 and 0.18 eV at −2.", "Its luminescence isn't settled, since its levels aren't, so these numbers are only for information. The atoms then move, by 11.9 amu^½ Å in mass-weighted distance, and give 3.87 eV to phonons, so the emission peaks at 3.59 eV. Of that relaxation, 1.48 eV is the correction for the cell's size, mostly for the ions' polarisation beyond it. The motion and its forces are only those within the cell. By the forces that set off that motion, the phonons' mean energy is 53 meV, and so the Huang–Rhys factor is 74. That makes the band 1.06 eV wide at half its height in the cold, and 1.21 eV at 300 K. The two states' parabolas cross 0.83 eV up, which is the classical barrier to capture without light. Any error in DD-RSH-CAM's gap passes into these energies.", "At a charge of +6, +4, +2 and 0 at least one starting structure didn't settle, or moved atoms too far out for this cell, and is left out. Where Cr has a partly filled d or f shell, its levels are less sure, since its starting structures and spins come from semilocal functionals, and a hybrid too can misplace such a shell. That near the conduction-band bottom, and at so high a charge, (−1/−2) may not lie in the gap at all, given the error of the correction for the cell's size. At a charge of +6 the correction for the cell's size is 10.5 eV. It takes the charge as a point, and hasn't been tested here at so high a charge, so what rests on that state is less sure than usual."]}, "run_times": ["HSE06 single point, with a search for lower states, in our DFT code, 2 runs (78 to 79 atoms): 225 to 359 s each on 8 vCPUs (AMD EPYC).", "HSE06 relaxation, with a search for lower states, in our DFT code, 17 runs (78 to 79 atoms): 119 to 5,290 s each on 8 vCPUs (AMD EPYC, Intel Xeon).", "HSE06 band edges of the host in our DFT code (6 atoms): 5 s on 16 vCPUs (AMD EPYC).", "HSE06 relaxation of the host's own cell in our DFT code (6 atoms): 10 s on 8 vCPUs (AMD EPYC).", "HSE06 band edges of the host in our DFT code (6 atoms): 11 s on 8 vCPUs (AMD EPYC).", "DD-RSH-CAM single point, with a search for lower states, in our DFT code, 2 runs (78 to 79 atoms): 546 to 712 s each on 8 vCPUs (AMD EPYC).", "DD-RSH-CAM relaxation, with a search for lower states, in our DFT code, 15 runs (78 to 79 atoms): 270 to 12,020 s each on 8 vCPUs (AMD EPYC, Intel Xeon).", "DD-RSH-CAM band edges of the host in our DFT code (6 atoms): 10 s on 16 vCPUs (AMD EPYC).", "DD-RSH-CAM relaxation of the host's own cell in our DFT code (6 atoms): 80 s on 8 vCPUs (Intel Xeon).", "DD-RSH-CAM band edges of the host in our DFT code (6 atoms): 14 s on 8 vCPUs (AMD EPYC)."]}